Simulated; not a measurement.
{"formula": "Cu2MgSiS4", "space_group": "Pmn2_1", "property": "elastic stiffness", "method": {"name": "r²SCAN, from the stresses under strains of about 1% with the atoms relaxed, at 0 K", "program": "dft", "known_error": "In our tests of r²SCAN on semiconductors and insulators without moments, the bulk modulus was typically 6% from the measured one (167 crystals), and the shear modulus 4%, mostly too high (57)."}, "notes": ["The constants are the independent ones, in Voigt's notation, with x along a and y in the plane of a and b.", "The first three moduli are a polycrystal's, as Hill's means of Reuss's and Voigt's bounds, and they give the sound speeds and the Debye temperature. The hydrostatic bulk modulus is a single crystal's, in the limit of zero pressure. The minimum conductivity is Cahill's estimate of what vibrations alone would carry in the same solid fully disordered, at high temperature, and isn't the crystal's.", "An elastically stable crystal can still have unstable vibrations.", "The remaining notes are on the crystal's structure and ground state.", "r²SCAN puts Cu's and Ag's filled d levels too high, so such a compound's gap is typically 0.6 to 1.1 eV too narrow, and can close."], "structure": {"cell": {"a": 7.543, "b": 6.405, "c": 6.17}, "sites": [["Cu", "4b", 0.2479, 0.1767, 0], ["Mg", "2a", 0, 0.3438, 0.4894], ["Si", "2a", 0, 0.6782, 0.9919], ["S", "2a", 0, 0.3589, 0.8887], ["S", "2a", 0, 0.6953, 0.3389], ["S", "4b", 0.2284, 0.8381, 0.8691]], "relaxed_in": "r²SCAN", "starting_structure": "a measured one from the Crystallography Open Database"}, "values": {"bulk_modulus_GPa": 80.0, "shear_modulus_GPa": 31.2, "young_modulus_GPa": 82.9, "poisson_ratio": 0.33, "elastically_stable": true, "elastic_constants_GPa": {"C11": 125, "C12": 62.6, "C13": 53.9, "C22": 118, "C23": 49.2, "C33": 147, "C44": 26.9, "C55": 27.7, "C66": 29.7}, "density_g_per_cm3": 3.43, "hydrostatic_bulk_modulus_GPa": 79.8, "bulk_modulus_bounds_GPa": [79.8, 80.1], "shear_modulus_bounds_GPa": [30.7, 31.8], "universal_anisotropy_index": 0.18, "bulk_over_shear_modulus": 2.56, "young_moduli_along_x_y_z_GPa": [85.7, 82.3, 118], "linear_compressibilities_along_x_y_z_per_TPa": [3.97, 4.83, 3.73], "longitudinal_sound_speed_km_per_s": 5.96, "transverse_sound_speed_km_per_s": 3.02, "mean_sound_speed_km_per_s": 3.38, "debye_temperature_K": 380, "minimum_lattice_thermal_conductivity_W_per_m_K": 0.95}, "measured": ["Measured: density 3.392 g/cm³ (orthorhombic, from X-ray cell)."], "ground_state": {"method": "r²SCAN", "program": "dft", "energy_above_hull_meV_per_atom": 2, "magnetic_order": "none"}, "run_times": {"this_property": ["r²SCAN relaxation in a fixed cell for the elastic constants, 7 runs (16 atoms, 72 k-points): from 29 s (5 steps) to 90 s (7 steps) on 16 vCPUs, summing to 6.1 min."]}}